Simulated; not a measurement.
{"formula": "GdScO3", "space_group": "Pnma", "property": "the electronic and static permittivities, Born charges and optical vibrations at Γ", "method": {"name": "the dielectric response, starting from the crystal as relaxed in LDA", "program": "our DFT code", "run_in": "LDA", "as_run": ["Our DFT code calculated the response to a field and the vibrations at Γ by perturbation theory in LDA, for the relaxed crystal, in its magnetic order."], "by_quantity": ["birefringence: LDA, of the electrons alone, at long wavelengths; in size", "refractive index: LDA, of the electrons alone, at long wavelengths"], "in_general": "Perturbation theory gives the electronic permittivity and, except in most magnets, the Born charges. Where it can't take the ground state's functional, another stands in. Harmonic vibrations give the ions' part. Against measurements, r²SCAN's electronic permittivity was typically 5% off (HSE06's 2%), at worst 31% high or 66% low, and the top frequency 3%. Across 120 crystals, r²SCAN's static permittivity was typically 4% off below 20, and 21% above. Our DFT code gives the electrons' response and force constants. A repeat uses VASP. Our own scripts take slopes where runs give only forces or Berry phases, impose symmetry and sum rules, find the modes, and apply Gonze and Lee's formulas."}, "notes": ["Our DFT code calculated the response to a field and the vibrations at Γ by perturbation theory in LDA, for the relaxed crystal, in its magnetic order."], "structure": {"cell": {"a": 5.671, "b": 7.807, "c": 5.395}, "sites": [["Gd", "4c", 0.0625, 0.25, 0.4812], ["Sc", "4a", 0, 0, 0], ["O", "4c", 0.4496, 0.25, 0.6234], ["O", "8d", 0.1954, 0.5644, 0.6928]], "relaxed_in": "LDA", "starting_structure": "a measured one from the Crystallography Open Database"}, "values": {"electronic_permittivity": 5.1, "static_permittivity": 26.4, "refractive_index": 2.257, "birefringence": 0.064, "lowest_optical_vibration_at_Γ_in_cm⁻¹": 82, "highest_vibration_at_Γ_without_the_longitudinal_shift_in_cm⁻¹": 673, "highest_vibration_at_Γ_with_the_longitudinal_shift_in_cm⁻¹": 682}, "notes_on_the_results": {"notes": ["Electronic permittivity ε∞, with the ions held: 5.18 along a, 4.91 along b and 5.20 along c, with a mean of 5.10. Well below the gap and above the vibrations, the mean gives a refractive index of 2.257, and the birefringence is 0.064.", "Born charges in e, as means over directions: Gd +3.96 (principal values +3.57, +3.96 and +4.35), Sc +4.09, O1 −2.71 (principal values −3.08, −3.06 and −1.99), O2 −2.67 (principal values −3.30, −2.55 and −2.16).", "Static permittivity, with the ions free and the cell held: 23.0 along a, 29.3 along b and 27.0 along c, with a mean of 26.4. Of the 21.3 that the ions add to the mean, 5.09 comes from the vibration at 129 cm⁻¹ (kinetic energy 70% O, 19% Gd and 11% Sc), 3.79 from that at 169 cm⁻¹ (58% O, 28% Gd and 15% Sc) and 1.86 from that at 199 cm⁻¹ (42% O, 32% Gd and 26% Sc). The lowest vibration that adds 0.1 or more is at 99 cm⁻¹ (82% Gd and 12% Sc), and adds 0.26. The polar vibrations' mean frequency, weighted by what each adds and taken over inverse squares, is 185 cm⁻¹.", "Optical vibrations at Γ, without the longitudinal shift, run from 82 to 673 cm⁻¹, and number 57. The lowest one's kinetic energy is 74% Gd and 20% O, and the highest one's 100% O. With the field that a long polar wave brings, the highest frequency in any direction is 682 cm⁻¹, and that vibration's kinetic energy is 76% O and 20% Sc."]}, "run_times": {"this_calculation": ["Our DFT code, LDA DFPT Γ-point phonons, permittivity and Born charges with their ground state (20 atoms, 36 k-points, 144-point k-mesh for the field's response in a reduced basis, spin-polarised): 8.9 min on 16 vCPUs (AMD EPYC)."]}}